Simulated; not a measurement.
{"formula": "HfNbFe2", "space_group": "P4/mmm", "property": "plasma frequency and Fermi velocity", "method": {"name": "r²SCAN", "program": "The DFT code and BoltzTraP2 26.3.1", "known_error": "In our tests on 28 metals, its plasma frequencies missed the measured ones by 13% in the median and were mostly too high, most of all in the magnets Fe and FeSn, at 1.7 and 2.6 times the measured."}, "notes": ["BoltzTraP2 interpolated the bands from 1920 irreducible k-points. The sums over the Fermi surface are at 300 K, without spin–orbit coupling. The plasma frequency is Drude's, unscreened. All electrons are taken to have one mean free path λ, which isn't calculated. Correlations that make electrons heavier are left out.", "These are the figures of the magnetic order that is given, and can change much with that order.", "The remaining notes are on the crystal's structure and ground state.", "r²SCAN puts the magnetic metals Cr, Fe and Co too low in energy beside many of their compounds, so one that has been made can seem unstable, most of all where that element is among its competing phases.", "r²SCAN can give a metal moments that are too large, or that the real one lacks, and can choose the wrong order."], "caution": "The crystal's structure or ground state is in some doubt; see the notes after the results.", "values": {"plasma_frequency_eV": 3.73, "rms_fermi_velocity_1e5_m_per_s": 3.4, "resistivity_times_mean_free_path_1e-16_ohm_m2": 13.1, "lowest_plasma_frequency_eV": 3.53, "highest_plasma_frequency_eV": 3.83, "resistivity_times_mean_free_path_along_best_axis_1e-16_ohm_m2": 12.6, "resistivity_times_mean_free_path_along_worst_axis_1e-16_ohm_m2": 14.1}, "structure": {"cell": {"a": 3.09, "c": 6.297}, "sites": [["Hf", "1a", 0, 0, 0], ["Nb", "1b", 0, 0, 0.5], ["Fe", "2h", 0.5, 0.5, 0.2629]], "relaxed_in": "r²SCAN", "starting_structure": "a calculated one from the Alexandria database"}, "ground_state": {"method": "r²SCAN", "program": "dft", "energy_above_hull_meV_per_atom": 156, "magnetic_order": "antiferromagnetic"}, "notes_on_the_results": {"notes": ["The plasma frequency is 3.83 eV in the ab plane and 3.53 along c, with a root mean square of 3.73. On their own k-mesh, these sums have 0.69 states per eV and atom at the Fermi level.", "The resistivity times λ is 12.6 × 10⁻¹⁶ Ω m² in the ab plane and 14.1 along c, with a harmonic mean of 13.1.", "The remaining notes are on the crystal's structure and ground state.", "In its magnetic order, a distortion strains the crystal by up to 1.2%, which is averaged out in the structure that is given."]}, "run_times": {"this_property": ["r²SCAN single point with band energies, 10 runs (8 atoms, 1,792 k-points, spin-polarised): from 39 s (bands at 288 k-points) to 1.9 min (bands at 320 k-points) on 16 vCPUs (Intel Xeon), summing to 10 min.", "BoltzTraP2, band interpolation and Boltzmann transport, 4 runs (8 atoms, 12 bands): from 7 s (125 irreducible k-points) to 28 s (1,920 irreducible k-points) on 4 vCPUs (AMD EPYC), summing to 52 s.", "Together these used 2.8 vCPU-hours."]}}